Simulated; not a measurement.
{"formula": "SiO2", "space_group": "C2/m", "property": "surface energy and band edges", "of": {"face": "(1 3 0)", "termination": "O, with Si at 0.09 Å beneath it as cut"}, "method": {"name": "r²SCAN on a slab, with HSE06 for the band edges that are marked so", "program": "dft", "known_error": "In our tests on ten faces, ionisation energies were on average 0.4 eV off in HSE06 and 0.8 in r²SCAN, and up to 1.1 and 1.7 too low (MgO), and seven faces' affinities 0.3 and 0.4 eV off on average, and up to 0.9 and 1.2; the surface energy is untested."}, "notes": ["The cut parts groups that share a corner in the crystal, and leaves the bridging O on only one of them. Such a face may bond again in a way that wasn't found, and lie much lower.", "The band edges are the crystal's own, and leave out the face's states in the gap.", "The cut breaks 3.7 Si–O (1.61 to 1.62 Å) bonds per nm², for the two new faces together.", "The slab is bare and stoichiometric. A learned potential (PET-OMat) chose its cut and starting positions, from which r²SCAN relaxed it, with its middle held. A reconstruction may have been missed.", "The remaining notes are on the crystal's structure and ground state.", "The gap in r²SCAN is typically 20 to 30% too narrow, by our tests."], "caution": "Some of these results are doubtful; see the notes after them.", "structure": {"cell": {"a": 14.087, "b": 13.651, "c": 7.443, "beta": 102.4}, "sites": [["Si", "8j", 0.0998, 0.1134, 0.4487], ["Si", "8j", 0.1112, 0.2239, 0.0824], ["Si", "8j", 0.2288, 0.1124, 0.8429], ["O", "4g", 0, 0.2534, 0], ["O", "4h", 0, 0.1506, 0.5], ["O", "4i", 0.0883, 0, 0.3844], ["O", "4i", 0.2583, 0, 0.8904], ["O", "8j", 0.1236, 0.1793, 0.2859], ["O", "8j", 0.1448, 0.1437, 0.9493], ["O", "8j", 0.1763, 0.3211, 0.0906], ["O", "8j", 0.1886, 0.125, 0.6243]], "relaxed_in": "r²SCAN", "starting_structure": "a calculated one from the Materials Project", "slab": {"atoms": 180, "thickness_A": 21.6, "surface_cell": {"a": 7.44, "b": 21.93, "gamma": 97.6}}}, "values": {"surface_energy_J_per_m2": 0.85, "ionisation_energy_eV": 8.56, "electron_affinity_eV": 2.03, "ionisation_energy_hse06_eV": 9.44, "electron_affinity_hse06_eV": 1.92, "gap_at_face_eV": 4.09, "filled_surface_states_above_valence_top_eV": 1.84, "empty_surface_states_below_conduction_bottom_eV": 0.59, "tensile_surface_stress_averaged_over_directions_N_per_m": 0.6, "outer_atoms_move_out_from_slab_middle_A": {"O": -1.14}}, "measured": ["Measured on SiO2 (phase not stated): electron affinity 0.9 eV.", "Measured on SiO2 (amorphous): electron affinity 0.9 eV (298 K).", "Measured on SiO2 (amorphous): ionisation energy 9.4 eV.", "Measured on SiO2 (phase not stated): mean surface energy 0.3 J/m².", "Measured on SiO2 (amorphous): mean surface energy 0.26 J/m² (296 K, total surface energy, anhydrous, heat of solution).", "Measured on SiO2 (amorphous): mean surface energy 0.26 J/m² (siloxane (Si-O-Si) surface)."], "ground_state": {"method": "r²SCAN", "program": "dft", "energy_above_hull_meV_per_atom": 17, "magnetic_order": "none"}, "notes_on_the_results": {"notes": ["Relaxing forms new Si–O bonds of 1.61 Å in place of severed ones.", "It moves O atoms by up to 2.6 Å, so the values are of a face that has rearranged, and may no longer end as it was cut.", "The face's states suggest that broken Si–O bonds are left dangling, and a face that rebonds can have a far lower energy and other band edges.", "The gap is wider than any in our tests, so the band edges may be off by more than in those.", "The remaining notes are on the crystal's structure and ground state.", "The crystal lies 17 meV per atom above another structure of this formula, a measured one (COD 9005017) in space group P3_221."]}, "run_times": {"this_property": ["The learned potential PET-OMat, first guess at the structure, which DFT may not use (36 atoms): 8 s on 4 vCPUs (AMD EPYC).", "The learned potential PET-OMat, screening and relaxations of candidate slabs, 3 runs (at most 128 atoms): from 5.9 min (1 face) to 16 min (13 faces) on 16 vCPUs, summing to 29 min.", "r²SCAN relaxation in a fixed cell, 5 runs (cell with vacuum): from 40 s (72 atoms, 6 k-points, 6 steps) to 3.9 min (108 atoms, 3 k-points, 21 steps) on 16 vCPUs (Intel Xeon), summing to 12 min.", "r²SCAN single point, 9 runs: from 7 s (36 atoms, 24 k-points) to 1.8 min (108 atoms, 8 k-points, cell with vacuum) on 16 vCPUs (Intel Xeon), summing to 7.3 min.", "r²SCAN single point (36 atoms, 18 k-points): 34 s on 4 vCPUs (Intel Xeon).", "r²SCAN single point with band energies, 2 runs (cell with vacuum): 1.9 min (108 atoms, 6 k-points, bands at 17 k-points) and 2.8 min (180 atoms, 3 k-points, bands at 11 k-points) on 16 vCPUs (Intel Xeon).", "r²SCAN single point with band energies, 2 runs (36 atoms, bands at 1 k-point): 18 s (8 k-points) and 25 s (12 k-points) on 4 vCPUs (Intel Xeon).", "HSE06 single point with band energies (36 atoms, 8 k-points, bands at 1 k-point): 35 s on 16 vCPUs (Intel Xeon).", "HSE06 single point, 2 runs (2 k-points, cell with vacuum): 52 s (72 atoms) and 2.1 min (108 atoms) on 16 vCPUs (Intel Xeon).", "Together these used 15 vCPU-hours.", "These runs were for 3 cuts of its faces together."]}}